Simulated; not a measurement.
{"formula": "Ni(H2PO2)2·6H2O", "space_group": "C2/c", "property": "refractive index and optical absorption", "method": {"name": "r²SCAN+rVV10 by independent particles, moved to HSE06's gap, without excitons, local fields, phonons or spin–orbit coupling", "program": "dft", "known_error": "We have no test on magnets, and in our tests on 54 other crystals with direct gaps over 1.2 eV, it missed the refractive index measured below the gap by 3% on average."}, "notes": ["In a magnet one shift for all transitions is crude, and those within an ion's own shell, which colour many such crystals, are missing.", "The onsets share the error of HSE06's gap. In our tests on 44 magnetic insulators of 3d metals, HSE06 missed the measured gap, mostly an edge of absorption, by 0.7 eV on average, and was usually too wide.", "The remaining notes are on the crystal's structure and ground state.", "Without a U, the gap in r²SCAN+rVV10 of a compound with moments on an open d shell can be several times too narrow.", "r²SCAN+rVV10 can choose the wrong magnetic order, or give one to a crystal that really has none."], "caution": "The crystal's structure or ground state is in some doubt; see the notes after the results.", "structure": {"cell": {"a": 9.952, "b": 10.017, "c": 9.985, "beta": 94.14}, "sites": [["Ni", "4e", 0, 0.2225, 0.25], ["H", "8f", 0.0372, 0.176, 0.0023], ["H", "8f", 0.0525, 0.4851, 0.1926], ["H", "8f", 0.0592, 0.0329, 0.8113], ["H", "8f", 0.075, 0.2901, 0.5002], ["H", "8f", 0.128, 0.3913, 0.9324], ["H", "8f", 0.2178, 0.0453, 0.6056], ["H", "8f", 0.2546, 0.2825, 0.1831], ["H", "8f", 0.2585, 0.1723, 0.3013], ["P", "8f", 0.2237, 0.4765, -0.0021], ["O", "4e", 0, 0.0209, 0.25], ["O", "4e", 0, 0.4283, 0.25], ["O", "8f", 0.0412, 0.2092, 0.453], ["O", "8f", 0.1482, 0.4261, 0.5828], ["O", "8f", 0.1711, 0.1087, 0.9237], ["O", "8f", 0.2023, 0.2152, 0.2286]], "relaxed_in": "r²SCAN+rVV10", "starting_structure": "a measured one from the Crystallography Open Database"}, "values": {"refractive_index_at_long_wavelengths": 1.51, "electronic_permittivity": 2.28, "refractive_index_at_589_nm": 1.52, "birefringence_at_long_wavelengths": 0.003, "birefringence_at_589_nm": 0.003, "abbe_number": 86, "onset_of_direct_absorption_at_1_per_μm_eV": 7.72, "onset_above_band_gap_eV": 1.44, "onset_of_direct_absorption_at_10_per_μm_eV": 8.69, "direct_absorption_at_589_nm_per_μm": 0, "efficiency_of_an_ideal_solar_cell_0.5_μm_thick_by_direct_absorption_percent": 0.0}, "ground_state": {"method": "r²SCAN+rVV10", "program": "dft", "energy_above_hull_meV_per_atom": 49, "magnetic_order": "ferromagnetic", "kind_of_order_is_decided_in_this_method": false}, "notes_on_the_results": {"notes": ["Every transition is moved up by 2.66 eV, which makes the least direct gap 6.28 eV, as in HSE06. That is also its band gap.", "The transition across r²SCAN+rVV10's least direct gap, at Γ, is forbidden or nearly so: its Kane energy 2|p|²/m is under 0.01 eV. The first transition at that point whose mean Kane energy is 1 eV or more lies 2.87 eV higher.", "Direct absorption that is under 1 per μm, but can still matter in a thick piece, begins at the least direct gap of 6.28 eV.", "Some polarisation reaches 1 per μm at 6.52 eV, and each has done so by 7.72 eV. But they don't all reach it at once until 7.90 eV.", "Up to 13 eV, the mean ε₂, smoothed by 0.1 eV, has a peak of 2.1 at 11.8 eV.", "The remaining notes are on the crystal's structure and ground state.", "Its volume ends 7% smaller than in the measured structure from which it began. The calculation leaves out thermal and zero-point expansion.", "The magnetic order is undecided, since the lowest states are too close to rank with confidence.", "The gap depends on the order: in r²SCAN+rVV10 and on the same k-points, another state, with opposed spins and no net moment, has a gap that is 0.11 eV wider."]}, "run_times": {"this_property": ["HSE06 single point with band energies (58 atoms, 16 k-points, bands at 3 k-points, spin-polarised): 1.7 min on 16 vCPUs (Intel Xeon).", "r²SCAN+rVV10 single point with independent-particle optics (58 atoms, 96 k-points, 48-point k-mesh for the optics, 245 bands, k·p interpolation between the k-points, spin-polarised): 3.2 min on 16 vCPUs (Intel Xeon).", "r²SCAN+rVV10 single point with independent-particle optics (58 atoms, 96 k-points, 1 k-point for the optics, 94 empty bands, spin-polarised): 2.7 min on 16 vCPUs (Intel Xeon).", "Together these used 2.0 vCPU-hours."]}}